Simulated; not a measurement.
{"formula": "YFe2B2", "space_group": "I4/mmm", "property": "surface energy and work function", "of": {"face": "(1 0 3)", "termination": "Fe, with B at 0.36 Å beneath it as cut"}, "method": {"name": "r²SCAN on a slab", "program": "dft", "known_error": "In our r²SCAN tests on four faces of Fe and Ni, work functions were 0.25 to 1.0 eV too low, and Fe's mean surface energy matched measurement; other magnets' are untested."}, "notes": ["The slab was started in the crystal's magnetic order, and no other was tried at the face.", "The surface stress is rough: in our test on one face of a metal, it went from 0.8 to 1.9 N/m with the mesh and the thickness.", "The moments are sizes, for each element's outermost atoms, however deep those lie. Each is within a sphere whose radius is about 0.4 of its atom's shortest bond, so a change in that bond at the face changes the value by that alone.", "The slab is bare and stoichiometric. A learned potential (PET-OMat) chose its cut and starting positions, from which r²SCAN relaxed it. A reconstruction may have been missed, and no other thickness was tried.", "The remaining notes are on the crystal's structure and ground state.", "r²SCAN puts the magnetic metals Cr, Fe and Co too low in energy beside many of their compounds, so one that has been made can seem unstable, most of all where that element is among its competing phases.", "r²SCAN can give a metal moments that are too large, or that the real one lacks, and can choose the wrong order."], "caution": "The crystal's structure or ground state is in some doubt; see the notes after the results.", "values": {"surface_energy_J_per_m2": 2.0, "work_function_eV": 3.25, "tensile_surface_stress_averaged_over_directions_N_per_m": 1.1, "outer_atoms_move_out_from_slab_middle_A": {"Fe": -0.16}, "moment_within_spheres_of_topmost_atoms_μB": {"Fe": 2.59}, "their_moment_within_spheres_in_the_crystal_μB": {"Fe": 1.69}}, "structure": {"cell": {"a": 3.461, "c": 9.954}, "sites": [["Y", "2a", 0, 0, 0], ["Fe", "4d", 0, 0.5, 0.25], ["B", "4e", 0, 0, 0.3667]], "relaxed_in": "r²SCAN", "starting_structure": "a calculated one from the Materials Project", "slab": {"atoms": 25, "thickness_A": 12.0, "surface_cell": {"a": 3.46, "b": 7.4, "gamma": 103.5}}}, "ground_state": {"method": "r²SCAN", "program": "dft", "energy_above_hull_meV_per_atom": 48, "magnetic_order": "ferromagnetic", "kind_of_order_is_decided_in_this_method": false}, "notes_on_the_results": {"notes": ["Relaxing forms new B–B bonds of 1.90 Å.", "The cut breaks 24.1 Y–Fe (3.03 Å), 16.1 Y–B (2.78 Å), 8.0 Fe–B (2.08 Å), 8.0 Fe–Fe (2.45 Å) and 4.0 Y–Y (3.46 Å) bonds per nm², for the two new faces together.", "The remaining notes are on the crystal's structure and ground state.", "Learned potentials relaxed some other structures of this formula and put them higher, and DFT didn't calculate them, so one may still be lower.", "The magnetic order is undecided, since the lowest states are too close to rank with confidence."]}, "run_times": {"this_property": ["The learned potential PET-OMat, first guess at the structure, which DFT may not use (5 atoms): 13 s on 4 vCPUs (AMD EPYC).", "The learned potential PET-OMat, screening and relaxations of candidate slabs, 3 runs (at most 96 atoms): from 36 s (1 face) to 98 s (13 faces) on 16 vCPUs, summing to 3.2 min.", "r²SCAN relaxation in a fixed cell, 5 runs (spin-polarised, cell with vacuum): from 24 s (15 atoms, 121 k-points, 5 steps) to 2.0 min (40 atoms, 44 k-points, 7 steps) on 16 vCPUs (AMD EPYC), summing to 6.0 min.", "r²SCAN single point, 8 runs (spin-polarised): from 30 s (15 atoms, 256 k-points, cell with vacuum) to 1.9 min (40 atoms, 96 k-points, cell with vacuum) on 16 vCPUs (AMD EPYC), summing to 9.1 min.", "r²SCAN single point, 2 runs (5 atoms, 3,584 k-points, spin-polarised): 63 s to 2.0 min each on 4 vCPUs (AMD EPYC).", "Together these used 5.1 vCPU-hours.", "These runs were for 5 cuts of its faces together."]}}